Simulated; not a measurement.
{"formula": "CaYZn10", "space_group": "Pmmm", "property": "Bader charges", "method": {"name": "r²SCAN, with Bader's analysis of the density", "program": "our DFT code", "known_error": "In our tests on over 100 crystals, our DFT code's and VASP's mean charges of an element differed by 0.01 e in the median, and by about 0.3 e at most, in perchlorates, where our DFT code's match a calculation with all the electrons."}, "notes": ["Sites are numbered by element in the order of the structure's list, and are given only where an element's atoms differ by 0.05 e or more.", "A Bader charge is not an oxidation state: in a salt it's usually smaller, and in an alloy it also counts how the atoms share the space.", "Our own script averages the atoms' charges, and gives any maximum of the density on a bond between two like atoms of a non-metal or metalloid to those atoms.", "Electrons between the atoms, as in an electride, count as an atom's unless the density has a maximum there."], "structure": {"cell": {"a": 4.155, "b": 5.29, "c": 9.158}, "sites": [["Ca", "1a", 0, 0, 0], ["Y", "1g", 0, 0.5, 0.5], ["Zn", "1d", 0.5, 0, 0.5], ["Zn", "1f", 0.5, 0.5, 0], ["Zn", "2q", 0, 0, 0.3316], ["Zn", "2r", 0, 0.5, 0.1656], ["Zn", "4v", 0.5, 0.2545, 0.2556]], "relaxed_in": "r²SCAN", "starting_structure": "a calculated one from the Alexandria database"}, "values": {"mean_charges_e": {"Ca": 1.36, "Y": 1.64, "Zn": -0.3}, "charges_of_unlike_sites_e": {"Zn1": -0.32, "Zn2": -0.31, "Zn3": -0.28, "Zn4": -0.25, "Zn5": -0.33}, "mean_basin_volumes_Å3": {"Ca": 14.2, "Y": 16.6, "Zn": 17.0}}, "ground_state": {"method": "r²SCAN", "program": "our DFT code", "energy_above_hull_meV_per_atom": 0, "magnetic_order": "none"}, "run_times": {"this_property": ["Our DFT code, r²SCAN single point with Bader charges (12 atoms, 432 k-points): 46 s on 4 vCPUs (AMD EPYC)."]}}